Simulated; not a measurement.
{"formula": "Ba8RhPtAu2", "space_group": "P2/m", "property": "surface energy and work function", "of": {"face": "(0 0 1)", "termination": "half a plane of Au, with 2 Ba at 1.53 Å beneath it as cut"}, "method": {"name": "r²SCAN on a slab", "program": "dft", "known_error": "In our r²SCAN tests, work functions were 0.2 eV too low on average and up to 0.7 (37 faces of 16 crystals), and five elements' mean surface energies within 21% of measurement; compounds' are untested."}, "notes": ["The surface stress is rough: in our test on one face of a metal, it went from 0.8 to 1.9 N/m with the mesh and the thickness.", "The cut leaves half of one plane on each side, and a face that ends in a whole plane can have very different values.", "The cut breaks 8.4 Ba–Au (3.26 to 3.34 Å) bonds per nm², for the two new faces together.", "The slab is bare and stoichiometric. A learned potential (PET-OMat) chose its cut and starting positions, from which r²SCAN relaxed it. A reconstruction may have been missed, and no other thickness was tried.", "The values leave out spin–orbit coupling."], "values": {"surface_energy_J_per_m2": 0.47, "work_function_eV": 2.87, "tensile_surface_stress_averaged_over_directions_N_per_m": -0.1, "outer_atoms_move_out_from_slab_middle_A": {"Au": -0.14}}, "structure": {"cell": {"a": 7.583, "b": 9.415, "c": 7.659, "beta": 90.56}, "sites": [["Ba", "2m", 0.2714, 0, 0.2973], ["Ba", "2n", 0.2789, 0.5, 0.3038], ["Ba", "4o", 0.2031, 0.2449, 0.8201], ["Rh", "1a", 0, 0, 0], ["Pt", "1b", 0, 0.5, 0], ["Au", "2l", 0.5, 0.2479, 0.5]], "relaxed_in": "r²SCAN", "starting_structure": "a calculated one from the Alexandria database", "slab": {"atoms": 24, "thickness_A": 15.3, "surface_cell": {"a": 7.58, "b": 9.42, "gamma": 90.0}}}, "ground_state": {"method": "r²SCAN", "program": "dft", "energy_above_hull_meV_per_atom": 0, "magnetic_order": "none"}, "notes_on_the_results": {"notes": ["Another cut of this face gives 0.49 J/m², as the mean of its two sides."]}, "run_times": {"this_property": ["The learned potential PET-OMat, first guess at the structure, which DFT may not use (12 atoms): 9 s on 4 vCPUs (AMD EPYC).", "The learned potential PET-OMat, screening and relaxations of candidate slabs, 3 runs (at most 112 atoms): from 53 s (1 face) to 3.5 min (13 faces) on 16 vCPUs (AMD EPYC), summing to 5.3 min.", "r²SCAN relaxation in a fixed cell, 6 runs (cell with vacuum): from 85 s (24 atoms, 20 k-points, 6 steps) to 3.5 min (48 atoms, 12 k-points, 7 steps) on 16 vCPUs (Intel Xeon), summing to 13 min.", "r²SCAN single point, 11 runs: from 45 s (12 atoms, 432 k-points) to 3.1 min (48 atoms, 24 k-points, cell with vacuum) on 16 vCPUs (Intel Xeon), summing to 19 min.", "Together these used 9.9 vCPU-hours.", "These runs were for 6 cuts of its faces together."]}}